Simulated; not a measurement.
{"formula": "Cu2ZnSiSe4", "space_group": "Pmn2_1", "property": "point defect", "of": {"defect": "Li on Zn's site"}, "method": {"name": "HSE06 supercell at one k-point, with the atoms relaxed from where r²SCAN left them after a search in PBEsol, and corrected for its size, with r²SCAN's changes of energy in a larger supercell of 160 atoms", "program": "VASP 6.6.1, with our DFT code for the band gap and the permittivities, and pydefect 0.10.1 for the correction", "known_error": "Only two deep acceptors' levels were checked, which were 0.06 and 0.13 eV deeper than measured; those tests had no larger supercell and no relaxation in the hybrid."}, "notes": ["Charges from +1 to −1 were calculated, in a supercell of 64 atoms whose images lie 12.1 Å apart. There, at one mean-value k-point, away from Γ, VASP relaxed eleven defect structures with PBEsol, and then, with r²SCAN, the best at each charge that the defect held. A relaxation stops, often at its first step in the second functional, once it is predicted to gain under 4 meV more in the first or 8 meV in the second, and that gain is counted. One that runs out of steps may have up to 50 meV left. The size correction (after Kumagai and Oba) uses a static permittivity of 9.5 to 10.4 by axis.", "Only the nearest neighbours are listed, so longer bonds may be left out.", "A shallow level's depth isn't the hybrid's own, since the model takes its mass and permittivity from the study in r²SCAN.", "The remaining notes are on the crystal's structure and ground state.", "r²SCAN puts Cu's and Ag's filled d levels too high, so such a compound's gap is typically 0.6 to 1.1 eV too narrow, and can close."], "caution": "Some of these results are doubtful; see the notes after them.", "values": {"host_band_gap_eV": 1.75, "stable_charges": [0, -1], "transition_levels": [{"charges": "0/-1", "above_valence_band_eV": 0.07, "below_conduction_band_eV": 1.68, "kind": "shallow acceptor"}]}, "structure": {"cell": {"a": 7.738, "b": 6.772, "c": 6.452}, "sites": [["Cu", "4b", 0.2478, 0.1732, 0], ["Zn", "2a", 0, 0.3484, 0.4898], ["Si", "2a", 0, 0.6687, 0.9899], ["Se", "2a", 0, 0.3493, 0.8726], ["Se", "2a", 0, 0.6813, 0.3471], ["Se", "4b", 0.2399, 0.8369, 0.8703]], "relaxed_in": "r²SCAN", "starting_structure": "a calculated one from the Materials Project"}, "ground_state": {"method": "r²SCAN", "program": "our DFT code", "energy_above_hull_meV_per_atom": 4, "magnetic_order": "none"}, "notes_on_the_results": {"notes": ["VASP then relaxed the perfect cell and two of the defect's structures in HSE06, on the same lattice. The perfect cell's atoms moved by up to 0.02 Å, which gained 0.09 eV, and the defect's structures were given the same moves beforehand. The valence-band top is the perfect cell's highest level, moved by r²SCAN's step from its k-point to the true top. The gap of 1.75 eV is HSE06's by our DFT code on r²SCAN's structure, plus the 0.07 eV by which relaxing widened it at the cell's k-point.", "With r²SCAN, VASP also relaxed the states that are stable or nearly so in a larger supercell, of 160 atoms whose images lie 15.5 Å apart, and corrected them likewise. That changed their energies by +0.02 eV at −1. HSE06 wasn't run in that cell, and its energies at those charges are given the same changes.", "As the Fermi level rises through the gap, the defect's charge goes from 0 to −1. (0/−1) is shallow: no deeper state of its hole was found, and a hydrogen-like model with a calculated band mass of 0.53 free-electron masses binds it by roughly 0.071 eV. No positive state was found to be stable in the gap.", "Counting from the valence-band top, the study from r²SCAN's energies, in HSE06's gap of 1.68 eV on r²SCAN's structure, has (0/−1) shallow, about 0.071 eV from the valence-band top by a hydrogen-like model.", "At a charge of −1, it has 4 Se at 2.46 to 2.52 Å, where Zn had 4 Se at 2.43 to 2.49 Å.", "In HSE06 some of the charge is in a band at a charge of 0, so that state is left out.", "The defect's own relaxation in HSE06 gained 0.01 eV at −1.", "These further numbers aren't settled. A state at a charge of 0 isn't counted, since some of the charge is in a band. If it is counted, then by HSE06's own states, at 0 and −1, (0/−1) lies 0.18 eV above the valence-band top. The energy of so spread a hole depends on the cell. At its one k-point, the perfect crystal's highest filled level lies 0.14 eV below the valence-band top, and the hole gains up to 0.10 eV by exchange with itself.", "Another form of this crystal is 4 meV per atom lower, so this one may be unstable to a distortion that this supercell can't hold."]}, "run_times": {"this_property": ["Our DFT code, r²SCAN single point (16 atoms, 36 k-points): 20 s on 4 vCPUs (AMD EPYC).", "Our DFT code, HSE06 single point with band energies (16 atoms, 54 k-points, bands at 3 k-points): 4.3 min on 16 vCPUs (AMD EPYC).", "Our DFT code, r²SCAN single point with band energies (16 atoms, 54 k-points, bands at 4 k-points): 31 s on 4 vCPUs (Intel Xeon).", "Our DFT code, r²SCAN DFPT Γ-point phonons, permittivity and Born charges with their ground state (16 atoms, 72 k-points, further k-points of its own for the field's response): 24 min on 4 vCPUs (Intel Xeon Platinum 8259CL).", "pydefect, finite-size charge corrections, 12 runs: 2 to 3 s each on 4 vCPUs, summing to 25 s.", "Its runs, timed or not, include those on the perfect crystal, and the semilocal search for the defect's structures."]}}